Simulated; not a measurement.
{"formula": "Bi2S6O21", "space_group": "P-1", "property": "refractive index and optical absorption", "method": {"name": "r²SCAN by independent particles, moved to HSE06's gap, without excitons, local fields, phonons or spin–orbit coupling", "program": "dft", "known_error": "In our tests on 54 crystals with direct gaps over 1.2 eV, it missed the refractive index measured below the gap by 3% on average, while Abbe numbers were about a quarter too high, and absorption near the edge was often only half the measured."}, "notes": ["If p, d or f levels of Bi form a band edge, spin–orbit coupling mixes them, which can brighten a weak or forbidden transition, though not one that parity forbids, and can shrink the spread between polarisations.", "The onsets share the error of HSE06's gap. In our tests on 56 compounds of Tl, Pb or Bi, HSE06 without spin–orbit coupling missed the measured gap by 0.5 eV on average, and was usually too wide.", "The remaining notes are on the crystal's structure and ground state.", "With spin–orbit coupling a gap in r²SCAN is usually too narrow, so it needn't be nearer the real one than the gap without."], "caution": "Some of these results are doubtful; see the notes after them.", "values": {"refractive_index_at_long_wavelengths": 1.73, "electronic_permittivity": 3.0, "refractive_index_at_589_nm": 1.75, "refractive_index_at_589_nm_by_polarisation": {"at 47° from c": 1.74, "at 40° from a": 1.75, "perpendicular to the ac plane": 1.77}, "birefringence_at_long_wavelengths": 0.028, "birefringence_at_589_nm": 0.03, "abbe_number": 48, "onset_of_direct_absorption_at_1_per_μm_eV": 6.01, "onset_above_band_gap_eV": 0.06, "onset_of_direct_absorption_at_10_per_μm_eV": 6.35, "direct_absorption_at_589_nm_per_μm": 0, "efficiency_of_an_ideal_solar_cell_0.5_μm_thick_by_direct_absorption_percent": 0.0}, "structure": {"cell": {"a": 6.623, "b": 10.239, "c": 11.66, "alpha": 90.78, "beta": 96.42, "gamma": 94.46}, "sites": [["Bi", "2i", 0.0821, 0.0927, 0.2639], ["Bi", "2i", 0.3326, 0.4138, 0.7196], ["S", "2i", 0.0812, 0.8112, 0.4512], ["S", "2i", 0.1413, 0.445, 0.2375], ["S", "2i", 0.172, 0.1672, 0.9297], ["S", "2i", 0.2023, 0.6686, 0.9063], ["S", "2i", 0.4268, 0.0694, 0.7733], ["S", "2i", 0.4586, 0.7022, 0.5398], ["O", "2i", 0.0028, 0.9106, 0.1304], ["O", "2i", 0.0054, 0.5087, 0.6904], ["O", "2i", 0.0236, 0.422, 0.1108], ["O", "2i", 0.0314, 0.8035, 0.569], ["O", "2i", 0.0747, 0.2476, 0.6344], ["O", "2i", 0.16, 0.9409, 0.42], ["O", "2i", 0.1761, 0.7761, 0.8259], ["O", "2i", 0.1834, 0.1666, 0.0529], ["O", "2i", 0.206, 0.2969, 0.8826], ["O", "2i", 0.2148, 0.3203, 0.2734], ["O", "2i", 0.2256, 0.703, 0.0254], ["O", "2i", 0.2433, 0.0081, 0.707], ["O", "2i", 0.2609, 0.7162, 0.442], ["O", "2i", 0.306, 0.5423, 0.2217], ["O", "2i", 0.3455, 0.5789, 0.8708], ["O", "2i", 0.3702, 0.0881, 0.9049], ["O", "2i", 0.3736, 0.6258, 0.6294], ["O", "2i", 0.4087, 0.0141, 0.2096], ["O", "2i", 0.4178, 0.3733, 0.5282], ["O", "2i", 0.4577, 0.1683, 0.426], ["O", "2i", 0.4846, 0.1992, 0.7338]], "relaxed_in": "r²SCAN", "starting_structure": "a calculated one from the Materials Project"}, "ground_state": {"method": "r²SCAN", "program": "dft", "energy_above_hull_meV_per_atom": 0, "magnetic_order": "none"}, "notes_on_the_results": {"notes": ["Every transition is moved up by 1.05 eV, which makes the least direct gap 5.99 eV, as in HSE06. The band gap in HSE06 is 5.95 eV, and without phonons nothing is absorbed between the two.", "The transition across r²SCAN's least direct gap, at Γ, is forbidden or nearly so: its Kane energy 2|p|²/m is under 0.01 eV. The first transition at that point whose mean Kane energy is 1 eV or more lies 0.73 eV higher.", "Some polarisation reaches 1 per μm at 6.00 eV, and at 6.10 eV all of them do, a spread of 0.10 eV. The first polarisation lies at 39° from b and the last at 45° from b, 83° apart.", "Up to 13 eV, the mean ε₂, smoothed, has peaks of 2.8 at 7.5 eV, 2.6 at 8.9 eV, 2.3 at 9.9 eV and 3.3 at 11.4 eV.", "Spin–orbit coupling, which is left out, narrows the least direct gap by 1.22 eV, and may move the onsets by as much.", "The remaining notes are on the crystal's structure and ground state.", "The ground state's band edges weren't searched for again with spin–orbit coupling, so its gap with that may be too wide.", "Without spin–orbit coupling, a wide gap in r²SCAN of an oxide of Bi is typically within about 10% of the measured edge of absorption."]}, "run_times": {"this_property": ["HSE06 single point with band energies (58 atoms, 8 k-points, bands at 2 k-points): 48 s on 32 vCPUs (AMD EPYC).", "r²SCAN single point with independent-particle optics, 2 runs (58 atoms, 24 k-points): 42 s (1 k-point for the optics, 107 empty bands) and 19 min (169 empty bands) on 16 vCPUs (AMD EPYC).", "Together these used 5.7 vCPU-hours."]}}